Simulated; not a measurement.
{"formula": "K2ZnSb(SH)S3", "space_group": "P-1", "property": "point defect", "of": {"defect": "F on S's site", "site": ["S", "2i", 0.2192, 0.6129, 0.9501]}, "method": {"name": "r²SCAN supercell at one k-point, searched from several starting structures in PBEsol, corrected for its size, and set against HSE06's band edges", "program": "VASP 6.6.1, with our DFT code for the band edges and the permittivity, and pydefect 0.10.1 for the correction"}, "notes": ["The remaining notes are on the crystal's structure and ground state.", "The gap in r²SCAN is typically 20 to 30% too narrow, by our tests."], "caution": "Some of these results are doubtful; see the notes after them.", "values": {"host_band_gap_eV": 3.69, "stable_charges": [1, -1], "transition_levels": [{"charges": "+1/-1", "above_valence_band_eV": 2.05, "below_conduction_band_eV": 1.64}], "formation_energy_with_fermi_level_at_valence_band_top_eV": {"+1": -0.23, "-1": 3.88}, "formation_energy_with_fermi_level_in_mid_gap_eV": 1.61, "growth_for_these_energies": {"chemical_potentials_from_elements_at_0_K_eV": {"F": -3.59, "S": -0.28}, "in_equilibrium_with": ["solid ZnS from the Materials Project", "solid KSbS₂ from the Materials Project", "solid KF from the Materials Project", "solid K₃SbS₄ from the Materials Project"]}}, "structure": {"cell": {"a": 7.101, "b": 7.383, "c": 8.703, "alpha": 78.2, "beta": 89.04, "gamma": 86.51}, "sites": [["K", "2i", 0.205, 0.154, 0.0563], ["K", "2i", 0.268, 0.8866, 0.5828], ["Zn", "2i", 0.2617, 0.6241, 0.2147], ["Sb", "2i", 0.2523, 0.395, 0.6188], ["H", "2i", 0.4009, 0.6319, 0.9069], ["S", "2i", 0.0062, 0.8049, 0.2948], ["S", "2i", 0.2192, 0.6129, 0.9501], ["S", "2i", 0.3041, 0.3216, 0.3589], ["S", "2i", 0.4956, 0.1804, 0.7573]], "relaxed_in": "r²SCAN", "starting_structure": "a calculated one from the Open Quantum Materials Database"}, "ground_state": {"method": "r²SCAN", "program": "our DFT code", "energy_above_hull_meV_per_atom": 0, "magnetic_order": "none"}, "notes_on_the_results": {"notes": ["Charges from +3 to −1 were calculated, in a supercell of 54 atoms whose images lie 10.6 Å apart. There, at one mean-value k-point, away from Γ, VASP relaxed 17 defect structures with PBEsol, and then, with r²SCAN, the best at each charge that the defect held. A relaxation stops, often at its first step in the second functional, once it is predicted to gain under 4 meV more in the first or 8 meV in the second, and that gain is counted. One that runs out of steps may have up to 50 meV left. The size correction (after Kumagai and Oba) uses a static permittivity of 6.4 to 9.7 by axis. Of three sites it is on the one that is lowest at a charge of +1, by 0.09 and 0.21 eV in PBEsol. Its other charges were started only there, and on another site its levels may differ. Of the four sites that S has, only three were calculated.", "Aligned by the mean electrostatic potential, HSE06's valence-band top lies 0.36 eV below r²SCAN's, and its conduction-band bottom 0.20 eV above r²SCAN's, whose gap is 3.13 eV with the supercell's settings. These values leave out spin–orbit coupling, which narrows the ground state's gap by 0.03 eV. Unless it is said below, a deep level stays put while those edges move, so its depth changes by that edge's shift.", "The level (+1/−1) takes more than one electron at once (negative U), and there the charge 0 lies 0.46 eV higher with its electron self-trapped (and its self-interaction taken out).", "At a charge of +1, it has 1 H at 1.01 Å, where S had 1 H at 1.35 Å, and lies 1.1 Å off the site, and 2 H atoms have moved 1.2 to 1.4 Å off their sites. At a charge of −1, it has 1 Sb at 2.35 Å, 1 H at 2.44 Å and 3 K at 2.68 to 2.76 Å, where S had 1 H at 1.35 Å, and lies 1.6 Å off the site, and one H atom has moved 1.4 Å off its site.", "By these energies the crystal can't form from H₂ at 1000 K and 1 bar (−0.71 eV for H), so the growth that needs the least of that gas is taken, whether or not it is the best.", "The following capture's numbers are only for information, and aren't settled, since one of its two states is never stable. At a charge of 0 the defect can capture a hole from the valence-band top, which frees 2.51 eV. The atoms then move, by 7.1 amu^½ Å in mass-weighted distance, and give 1.05 eV to phonons, so the emission peaks at 1.46 eV. Of that relaxation, 0.17 eV is the correction for the cell's size, mostly for the ions' polarisation beyond it. The motion and its forces are only those within the cell. By the forces that set off that motion, the phonons' mean energy is 23 meV, and so the Huang–Rhys factor is 45. That makes the band 0.37 eV wide at half its height in the cold, and 0.57 eV at 300 K. The two states' parabolas cross 0.50 eV up, which is the classical barrier to capture without light. Any error in HSE06's gap passes into these energies. This capture is at the level (+1/0), 2.51 eV above the valence-band top and 1.18 eV below the conduction-band bottom. That isn't among the levels above, since the state at a charge of 0 misses being stable by 0.46 eV where it comes nearest. In that state the electron traps itself. It is shared by two Sb, which close from 4.14 to 3.35 Å and hold 28% and 17% of its orbital. Two other bonds of 2.44 Å, each between one S and one Sb, lengthen by between 0.20 and 0.35 Å.", "With the Fermi level at the valence-band top, the formation energy is 2.28 eV at a charge of 0. By these runs that charge is never stable.", "With the Fermi level less than 0.23 eV above the valence-band top its energy is below zero, so it would form until it had pushed the Fermi level back.", "Only the nearest neighbours are listed, so longer bonds may be left out. HSE06 often makes so wide a gap too narrow, by a few tenths of an eV or, in the widest, by over 2 eV, so levels may lie further from one edge or both than is given, and one just inside the true gap may be missed. The edges' error also passes into the formation energies of charged states, and of those with a shallow or localised carrier."], "on_the_method": {"known_error": "Twenty donors' levels were 0.15 eV from measured ones on average, but the seven deeper than 0.1 eV were 0.4 off and the worst 1.4; formation energies were 0.5 eV off for Schottky and Frenkel pairs, nearly all in halides, and a like calculation of neutral oxygen vacancies was 0.8 eV off."}}, "run_times": {"this_property": ["Our DFT code, r²SCAN single point (18 atoms, 24 k-points): 14 s on 4 vCPUs (AMD EPYC).", "Our DFT code, HSE06 single point with band energies (18 atoms, 18 k-points, bands at 5 k-points): 3.5 min on 16 vCPUs (AMD EPYC).", "Our DFT code, r²SCAN single point with band energies (18 atoms, 48 k-points, bands at 4 k-points): 6 s on 16 vCPUs (AMD EPYC).", "Our DFT code, r²SCAN DFPT Γ-point phonons, permittivity and Born charges with their ground state (18 atoms, 24 k-points, further k-points of its own for the field's response): 75 s on 16 vCPUs (AMD EPYC).", "pydefect, finite-size charge corrections, 36 runs: 2 to 4 s each on 4 vCPUs, summing to 88 s.", "Its runs, timed or not, include those on the perfect crystal, and any on an element, but not those behind its hull of competing phases."]}}